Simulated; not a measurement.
{"formula": "CrIr3", "space_group": "Pm-3m", "property": "Raman spectrum", "method": {"name": "harmonic modes at Γ, from force constants by displacements in r²SCAN", "program": "The DFT code, with our own scripts for the modes and their symmetries", "known_error": "In our tests on 8 metals, half of 23 measured Raman lines were met within 2.1%, but three were 13 to 15% off."}, "notes": ["Scattering by magnons is left out.", "The k-points can move a metal's low modes far: in our tests a denser mesh raised one by half in one metal, and made a large imaginary one real in another.", "The values leave out spin–orbit coupling.", "The remaining notes are on the crystal's structure and ground state.", "r²SCAN can give a metal moments that are too large, or that the real one lacks, and can choose the wrong order."], "values": {"lines_allowed_by_symmetry": 0, "strongest_line_cm-1": null, "strongest_line_percent_of_area": null, "strongest_line_efficiency_1e-9_per_cm_per_sr": 0, "total_efficiency_1e-9_per_cm_per_sr": 0, "lines": [], "optical_modes_by_where_symmetry_allows_them": {"infrared": "2T1u", "neither Raman nor infrared": "T2u"}}, "structure": {"cell": {"a": 3.806}, "sites": [["Cr", "1a", 0, 0, 0], ["Ir", "3c", 0, 0.5, 0.5]], "relaxed_in": "r²SCAN", "starting_structure": "a calculated one from the Materials Project"}, "ground_state": {"method": "r²SCAN", "program": "dft", "energy_above_hull_meV_per_atom": 0, "magnetic_order": "ferromagnetic"}, "notes_on_the_results": {"notes": ["There is no first-order Raman line. Weaker scattering by pairs of phonons isn't calculated.", "A separate calculation of its harmonic spectrum, by frozen waves, found no imaginary mode at its own wavevectors."]}, "run_times": {"this_property": ["r²SCAN finite-difference Γ-point phonons with their ground state (4 atoms, 3,456 k-points, spin-polarised): 39 s on 16 vCPUs (AMD EPYC)."]}}